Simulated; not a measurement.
{"material": "amorphous SiO₂/largely crystalline HfO₂ with an oxide layer of Sn, at 3.6×10¹⁴ cations/cm²", "family": "thinner and thicker dipole layers between amorphous silica and largely crystalline hafnia", "design": {"dopant": "Sn", "codopant": null, "share": 50, "cations": 4}, "added_cations_1e14_per_cm2": {"Sn": 3.63}, "method": "Learned potentials made this structure. NEP89 quenched the two films, and PET-MAD relaxed them, and then, with every mass set to 25 u, melted the middle of the stack at 5000 K, held it at 3200 K for 4.5 ps, cooled it to 1400 K in 9 ps and then to 100 K, and relaxed it. r²SCAN at 500 eV (PAW, Γ point, dipole correction) then relaxed it for up to 12 steps, towards 0.12 eV/Å. Atoms tagged 0 stayed where the potentials put them, and those tagged 2 moved as one body. The undoped stacks' and crystalline oxides' values were calculated beforehand in the DFT code, with the same PAW files. A threshold shift is the vacuum step of a blank, which is the same stack with a layer of HfO₂, less this stack's. The blank's layer has as many cations as this one. What HSE06 adds to the blank is taken from a blank with eight. No cell was tested for whether bonds still join the silica to the hafnia.", "check_against_measurements": "At this dose the method failed its check. With La, Al and Y, mean shifts from the blank were 0.165 V off, where predicting no shift gives 0.166, though the three came out in the measured order. From the stack with no layer, which wasn't the check's zero, they were 0.05 V off. The measured values were interpolated or scaled from other doses, and the other elements and quantities are unchecked at this one. No measured shift was compared for Sn.", "limits": "There is no silicon channel, gate metal or fixed charge, and the layer was put at the interface by hand. The potentials have no explicit long-range electrostatics. PET-MAD's energies favour large dipoles more than r²SCAN's do, so it probably exaggerates differences between layers. The slab's free faces can set its gap. The melt's height is fixed by an assumed volume for each oxide, which the added thickness mostly repeats.", "note": "This is one small glass. Its step scatters from glass to glass by 0.6 to 1.2 V, depending on the layer, so only the mean of many is a prediction. A state's shares are as the DFT code divides it among the atoms, and another division would give other shares.", "zero_of_the_shifts": "The blank only adds HfO₂ to HfO₂, which should shift nothing, yet its vacuum step lies 0.21 ± 0.05 V from that of the stack with no layer, for an unknown cause. So the zero of these shifts is unsure by about that much, and those from the blank were mostly more negative than the measured ones. This layer's mean shift is negative from the blank and positive from the stack with no layer, so the calculation doesn't show which way it moves a threshold.", "threshold_shift_of_all_cells_V": {"mean": -0.082, "standard_error": 0.066, "cells": 118, "mean_from_the_stack_with_no_layer": 0.111}, "r2SCAN": {"vacuum_step_hafnia_less_silica_eV": -0.829, "slab_gap_eV": 2.666, "highest_filled_state_shares": {"Si": 0.0, "O": 0.96, "Hf": 0.04, "Sn": 0.0}, "lowest_empty_state_shares": {"Si": 0.03, "O": 0.58, "Hf": 0.05, "Sn": 0.34}, "threshold_shift_V": -0.238, "largest_force_left_eV_per_angstrom": 0.093, "dopants": {"Sn": {"effective_coordination_number": 5.0, "oxygen_bond_angstrom": 2.029, "share_of_its_oxygens_on_Si": 0.53, "share_of_its_oxygens_on_Hf": 0.47}}, "Si_O_Si_bridges": 42, "oxygens_on_one_Si": 12, "O_O_bonds": 0}, "structure_from_the_learned_potentials": {"cell_angstrom": [10.5, 10.5, 28.0], "elements": "Si Si Si O O Si O Si O O O O O Si O Si O Si O O O Si O O Si O O O O O Si Si Si O Si Si O Si O O O O Si O Si O O O O O Si Si O O O Si Si O O O Si O O Si O O O O O O O O Hf O O O Hf O O O O O O O O O O O Hf Hf O O O O Hf O Hf Hf Hf Hf Hf O O O O Hf O Hf O Hf Hf O O O O Hf O O Hf O Hf Hf Hf O O Hf Hf O Hf Hf O O O O Hf O O O O O O O O O O O O O O O O O Sn Sn Sn Sn", "tags": "100000100111101010100010000011111100110000011010001111111110111101101000122212212212222111111221112121211212122211211122211221112212212111221221111111111111", "positions_angstrom": [[4.084, 8.806, 12.089], [4.351, 6.326, 8.84], [2.448, 8.462, 7.991], [2.838, 4.144, 6.151], [7.627, 9.33, 5.293], [5.653, 1.527, 7.74], [5.062, 0.853, 9.087], [7.677, 0.293, 5.988], [6.146, 0.677, 6.421], [10.344, 6.023, 16.75], [7.116, 6.87, 12.365], [3.941, 6.353, 10.383], [4.66, 7.404, 12.662], [7.079, 5.138, 6.093], [8.198, 9.972, 11.771], [1.261, 4.443, 6.401], [2.022, 4.639, 10.62], [0.442, 7.311, 6.342], [2.45, 8.87, 11.976], [1.574, 8.473, 6.608], [0.241, 3.421, 5.6], [9.214, 2.897, 5.916], [8.965, 5.051, 12.048], [8.537, 1.519, 5.257], [8.112, 7.9, 5.923], [5.745, 7.101, 8.682], [7.882, 7.853, 7.544], [10.353, 6.924, 7.792], [10.199, 3.621, 10.273], [0.319, 0.006, 11.344], [0.028, 7.598, 9.277], [9.365, 10.165, 10.644], [7.716, 5.784, 11.35], [0.19, 6.2, 10.072], [7.291, 6.694, 8.533], [4.309, 4.074, 6.83], [7.245, 8.894, 14.249], [8.196, 9.934, 13.407], [3.362, 9.729, 8.339], [4.557, 2.524, 7.142], [8.149, 4.062, 5.532], [8.451, 0.153, 7.405], [8.473, 1.536, 8.274], [9.524, 8.742, 9.854], [3.97, 10.366, 9.693], [7.405, 5.312, 7.685], [1.436, 8.406, 9.253], [3.285, 7.091, 7.905], [7.002, 2.208, 8.344], [9.685, 7.836, 5.489], [3.698, 0.604, 13.994], [9.887, 3.736, 11.874], [8.062, 6.52, 9.93], [3.556, 4.219, 12.597], [9.167, 2.475, 12.558], [8.83, 2.158, 14.122], [1.85, 10.376, 11.76], [9.002, 0.948, 9.71], [0.774, 3.892, 12.729], [4.376, 4.826, 8.264], [2.04, 4.79, 12.259], [6.503, 4.735, 10.993], [4.675, 9.242, 10.641], [0.732, 4.72, 9.615], [0.984, 4.418, 8.02], [2.833, 0.584, 10.655], [2.09, 0.516, 13.332], [9.368, 2.627, 7.514], [8.381, 3.48, 14.957], [7.318, 6.586, 5.359], [1.026, 5.926, 5.763], [5.529, 4.662, 5.904], [1.248, 10.027, 18.673], [3.764, 6.404, 20.921], [6.251, 1.158, 22.68], [3.764, 9.903, 20.922], [6.327, 2.882, 18.439], [6.294, 6.404, 20.723], [1.047, 6.4, 20.744], [5.009, 1.417, 18.809], [6.25, 4.655, 22.677], [3.452, 1.15, 22.74], [5.083, 7.854, 19.074], [8.691, 8.152, 22.743], [1.006, 4.65, 22.7], [6.251, 8.16, 22.673], [9.021, 2.897, 20.928], [5.235, 6.221, 17.122], [7.923, 8.407, 16.469], [4.417, 8.199, 17.227], [3.105, 9.601, 17.928], [5.137, 3.27, 16.586], [3.524, 0.427, 15.563], [6.293, 9.911, 20.719], [2.303, 6.401, 22.323], [6.123, 9.072, 16.756], [0.863, 6.313, 18.458], [8.875, 4.746, 16.481], [10.138, 1.149, 21.223], [9.481, 1.278, 17.089], [7.544, 9.902, 22.308], [4.471, 1.991, 13.706], [1.048, 9.902, 20.742], [10.06, 1.512, 14.986], [5.103, 4.559, 19.057], [2.303, 2.9, 22.323], [7.698, 6.555, 15.53], [10.136, 4.649, 21.226], [8.004, 7.454, 18.168], [7.544, 6.402, 22.31], [2.303, 9.901, 22.324], [9.02, 9.9, 20.926], [0.35, 8.21, 18.948], [4.427, 7.619, 15.149], [6.296, 2.9, 20.72], [1.133, 3.065, 18.643], [2.275, 1.288, 19.063], [7.767, 0.915, 14.0], [7.544, 2.898, 22.309], [3.451, 8.151, 22.74], [4.882, 4.654, 21.204], [3.719, 4.827, 17.468], [6.49, 6.33, 18.684], [1.048, 2.895, 20.741], [3.766, 2.902, 20.924], [0.628, 10.111, 15.007], [3.528, 1.172, 17.494], [2.268, 4.818, 18.836], [4.881, 8.155, 21.202], [4.884, 1.153, 21.203], [1.977, 6.19, 13.087], [1.007, 8.152, 22.7], [8.69, 4.648, 22.741], [10.314, 4.699, 19.162], [10.137, 8.151, 21.225], [7.54, 4.601, 17.963], [10.245, 1.105, 18.992], [10.17, 3.196, 17.13], [1.008, 1.153, 22.7], [8.694, 1.148, 22.742], [3.187, 4.867, 15.396], [9.021, 6.401, 20.931], [3.45, 4.653, 22.738], [2.622, 6.719, 17.121], [5.682, 5.131, 13.79], [4.493, 9.947, 13.185], [1.563, 8.419, 15.097], [7.665, 1.737, 17.608], [2.651, 2.969, 17.225], [9.723, 9.547, 13.77], [1.061, 0.447, 16.844], [9.372, 9.788, 16.429], [4.926, 5.514, 11.846], [2.575, 6.768, 14.918], [6.242, 7.112, 14.181], [4.594, 3.69, 14.626]]}, "structure_after_r2SCAN": {"cell_angstrom": [10.5, 10.5, 28.0], "elements": "Si Si Si O O Si O Si O O O O O Si O Si O Si O O O Si O O Si O O O O O Si Si Si O Si Si O Si O O O O Si O Si O O O O O Si Si O O O Si Si O O O Si O O Si O O O O O O O O Hf O O O Hf O O O O O O O O O O O Hf Hf O O O O Hf O Hf Hf Hf Hf Hf O O O O Hf O Hf O Hf Hf O O O O Hf O O Hf O Hf Hf Hf O O Hf Hf O Hf Hf O O O O Hf O O O O O O O O O O O O O O O O O Sn Sn Sn Sn", "tags": "100000100111101010100010000011111100110000011010001111111110111101101000122212212212222111111221112121211212122211211122211221112212212111221221111111111111", "positions_angstrom": [[4.061, 8.741, 12.03], [4.351, 6.326, 8.84], [2.448, 8.462, 7.991], [2.838, 4.144, 6.151], [7.627, 9.33, 5.293], [5.653, 1.527, 7.74], [5.067, 0.853, 9.087], [7.677, 0.293, 5.988], [6.146, 0.677, 6.421], [10.236, 5.971, 16.598], [7.086, 6.805, 12.353], [3.916, 6.314, 10.37], [4.635, 7.339, 12.587], [7.079, 5.138, 6.093], [8.143, 9.936, 11.688], [1.261, 4.443, 6.401], [2.019, 4.564, 10.568], [0.442, 7.311, 6.342], [2.43, 8.819, 11.904], [1.574, 8.473, 6.608], [0.241, 3.421, 5.6], [9.214, 2.897, 5.916], [8.962, 5.02, 12.024], [8.537, 1.519, 5.257], [8.112, 7.9, 5.923], [5.745, 7.101, 8.682], [7.882, 7.853, 7.544], [10.353, 6.924, 7.792], [10.164, 3.608, 10.223], [0.299, -0.035, 11.327], [0.041, 7.581, 9.278], [9.35, 10.14, 10.612], [7.705, 5.743, 11.332], [0.209, 6.186, 10.072], [7.291, 6.694, 8.533], [4.309, 4.074, 6.83], [7.144, 8.844, 14.158], [8.102, 9.874, 13.323], [3.362, 9.729, 8.339], [4.557, 2.524, 7.142], [8.149, 4.062, 5.532], [8.451, 0.153, 7.405], [8.473, 1.536, 8.274], [9.523, 8.721, 9.822], [3.978, 10.358, 9.685], [7.405, 5.312, 7.685], [1.443, 8.393, 9.253], [3.285, 7.091, 7.905], [7.002, 2.208, 8.344], [9.685, 7.836, 5.489], [3.672, 0.527, 13.937], [9.856, 3.691, 11.825], [8.06, 6.499, 9.926], [3.532, 4.146, 12.533], [9.102, 2.427, 12.458], [8.722, 2.104, 14.009], [1.835, 10.328, 11.715], [9.021, 0.942, 9.692], [0.751, 3.814, 12.669], [4.376, 4.826, 8.264], [2.016, 4.718, 12.199], [6.499, 4.689, 10.95], [4.672, 9.204, 10.599], [0.718, 4.7, 9.598], [0.984, 4.418, 8.02], [2.825, 0.556, 10.632], [2.068, 0.456, 13.282], [9.368, 2.627, 7.514], [8.259, 3.418, 14.845], [7.318, 6.586, 5.359], [1.026, 5.926, 5.763], [5.529, 4.662, 5.904], [1.11, 9.975, 18.535], [3.62, 6.362, 20.77], [6.107, 1.116, 22.529], [3.62, 9.861, 20.772], [6.208, 2.837, 18.325], [6.149, 6.362, 20.572], [0.902, 6.358, 20.593], [4.875, 1.382, 18.687], [6.106, 4.613, 22.527], [3.308, 1.108, 22.59], [4.945, 7.801, 18.926], [8.547, 8.11, 22.593], [0.862, 4.608, 22.55], [6.107, 8.118, 22.522], [8.876, 2.855, 20.778], [5.103, 6.182, 16.983], [7.832, 8.367, 16.38], [4.299, 8.184, 17.099], [2.965, 9.551, 17.817], [5.016, 3.222, 16.489], [3.519, 0.303, 15.499], [6.149, 9.869, 20.568], [2.159, 6.359, 22.173], [6.029, 9.016, 16.644], [0.734, 6.268, 18.321], [8.775, 4.682, 16.378], [9.994, 1.107, 21.073], [9.341, 1.234, 16.962], [7.4, 9.86, 22.157], [4.415, 1.926, 13.646], [0.904, 9.86, 20.592], [9.952, 1.452, 14.858], [4.97, 4.517, 18.919], [2.158, 2.858, 22.172], [7.601, 6.508, 15.462], [9.991, 4.607, 21.075], [7.886, 7.414, 18.073], [7.4, 6.36, 22.16], [2.158, 9.859, 22.173], [8.876, 9.858, 20.776], [0.217, 8.162, 18.801], [4.316, 7.575, 15.034], [6.151, 2.858, 20.57], [1.01, 3.012, 18.504], [2.138, 1.241, 18.944], [7.661, 0.864, 13.884], [7.399, 2.856, 22.159], [3.307, 8.109, 22.589], [4.738, 4.612, 21.054], [3.595, 4.781, 17.352], [6.361, 6.279, 18.54], [0.904, 2.853, 20.591], [3.622, 2.86, 20.774], [0.537, 10.073, 14.903], [3.394, 1.129, 17.386], [2.134, 4.765, 18.706], [4.737, 8.113, 21.051], [4.739, 1.111, 21.053], [1.937, 6.133, 12.988], [0.863, 8.11, 22.55], [8.546, 4.606, 22.591], [10.168, 4.658, 18.997], [9.992, 8.109, 21.075], [7.407, 4.548, 17.833], [10.105, 1.058, 18.843], [10.056, 3.133, 16.988], [0.863, 1.111, 22.55], [8.549, 1.106, 22.592], [3.093, 4.816, 15.274], [8.877, 6.359, 20.781], [3.306, 4.611, 22.588], [2.496, 6.671, 17.003], [5.634, 5.064, 13.747], [4.466, 9.882, 13.121], [1.487, 8.387, 14.975], [7.525, 1.691, 17.462], [2.522, 2.921, 17.091], [9.62, 9.472, 13.697], [0.974, 0.432, 16.708], [9.294, 9.737, 16.344], [4.914, 5.442, 11.801], [2.47, 6.719, 14.827], [6.148, 7.06, 14.133], [4.51, 3.636, 14.54]]}, "run_times": ["melt and quench of 2 cells with the learned potential PET-MAD, 64 runs (156 atoms): 2,024 to 5,084 s each on 4 vCPUs (AMD EPYC, Intel Xeon).", "r²SCAN relaxation, 128 runs (156 atoms): 91 to 918 s each on 16 vCPUs (AMD EPYC, Intel Xeon).", "HSE06 single point, 4 runs (156 atoms): 401 to 711 s each on 16 vCPUs (AMD EPYC, Intel Xeon)."]}